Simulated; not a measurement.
{"formula": "Sc3PuS4", "space_group": "R-3m", "property": "magnetic ground state among collinear orders", "method": {"name": "r²SCAN", "program": "dft", "known_error": "On compounds of Ce, Yb and the actinides in our tests, it told rightly whether a magnet has a net moment or is an antiferromagnet in 29 of 41, and gave moments to 30 of 43 that have no magnetic order."}, "notes": ["The moments are spins alone, and a site's is that within a sphere whose radius is about 0.4 of its atom's shortest bond.", "A label such as Sc1 counts that element's sites, in the structure's order.", "The values with spin–orbit coupling rest on a further run, with no atom moved and the spins started along c. All the others leave it out. A small change in an actinide's spin doesn't show that the coupling matters little.", "The polarisation is averaged over about 0.1 eV.", "A partly filled 5f shell has several states in r²SCAN, and a calculation can end in one that is up to 0.1 eV per atom above the lowest, with another gap and another ranking of the magnetic orders. In our tests, r²SCAN's volumes for metals with moments on plutonium ran from 6% too small to 10% too large.", "The moments on plutonium are the spins alone, without the orbital moment, which opposes the spin and is usually as large or larger. The real moments on plutonium, and their order, may be quite different, and in many such metals they vanish. With five 5f electrons plutonium's real moment is about 1 μB at most, and with six it is zero, so a larger spin here doesn't mean a larger real moment.", "The fillings of the 5f orbitals in these states weren't compared, so some of the difference between them may not be a coupling of the spins.", "DFT can miss strong correlation in the 5f bands of plutonium, so the real states at the Fermi level may be quite different.", "r²SCAN can give a metal moments that are too large, or that the real one lacks, and can choose the wrong order."], "caution": "Some of these results are doubtful; see the notes after them.", "structure": {"cell": {"a": 3.722, "c": 37.61}, "sites": [["Sc", "3a", 0, 0, 0], ["Sc", "6c", 0, 0, 0.2536], ["Pu", "3b", 0, 0, 0.5], ["S", "6c", 0, 0, 0.1185], ["S", "6c", 0, 0, 0.373]], "relaxed_in": "r²SCAN", "starting_structure": "a calculated one from the Alexandria database"}, "values": {"magnetic_order": "ferromagnetic", "kind_of_order_is_decided_in_this_method": true, "net_moment_μB_per_formula_unit": 5.62, "magnetisation_T": 0.44, "site_moments_μB": {"Sc1": 0.08, "Sc2": -0.08, "Pu": 5.0}, "spin_polarisation_at_fermi_level_percent": 37, "with_spin_orbit": {"sizes_of_spin_moments_μB": {"Pu": 4.76}, "net_spin_moment_μB_per_formula_unit": 5.25}, "without_it_on_the_same_k_points": {"sizes_of_spin_moments_μB": {"Pu": 5.0}, "net_spin_moment_μB_per_formula_unit": 5.52}, "list_of_orders": [{"order": "parallel spins", "energy_meV_per_magnetic_atom": 0}, {"order": "spins opposed in none of the Pu–Pu pairs at 3.72 Å, none at 6.45 Å and half at 12.72 Å", "energy_meV_per_magnetic_atom": 13.6}, {"order": "spins opposed in none of the Pu–Pu pairs at 3.72 Å, none at 6.45 Å and all at 12.72 Å", "energy_meV_per_magnetic_atom": 33}, {"order": "spins opposed in 1/3 of the Pu–Pu pairs at 3.72 Å, 2/3 at 6.45 Å and 1/6 at 12.72 Å", "energy_meV_per_magnetic_atom": 37}]}, "ground_state": {"method": "r²SCAN", "program": "dft", "energy_above_hull_meV_per_atom": 13}, "notes_on_the_results": {"notes": ["By their coarse meshes of k-points, the list's energies can be several meV off.", "This is the lowest state found from 11 collinear starts. The list's distances and energies, per Pu, are from rougher runs with fewer k-points, on the structure relaxed from parallel spins. With the two compared states relaxed and with the full k-points, the best other state of short period (spins opposed in none of the pairs at 3.72 Å, none at 6.45 Å and all at 12.72 Å) lies 24 meV per Pu higher. An order that turns over less often, as with two layers up and two down, or unevenly, as with one spin in four, lies closer to parallel spins, at +12.4 meV per Pu with the full k-points, but isn't counted as the best other state. The list leaves out further states, from +127 up."]}}